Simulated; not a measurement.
{"formula": "Sc2NbRu5Si2", "space_group": "P4/mbm", "property": "orbital make-up of the electronic states", "method": {"name": "r²SCAN, with Löwdin's projections of the states", "program": "our DFT code", "known_error": "In our tests on 61 crystals, our DFT code and VASP agreed within 0.05 eV on a centre and 1 point on a share nine times in ten, but another choice of orbitals often changes a share by 10 to 60% of itself, and typically moves a centre by 0.1 eV, or by 0.3 for an early metal's d and 0.7 for a metal's p."}, "notes": ["Our DFT code projects the states on free atoms' orbitals, made orthogonal by Löwdin's method, and our own script averages over energy, so counts and shares are approximate.", "A shell's centre is the mean energy of the middle 80% of its filled states, over all its element's atoms, and its marks are the means around their 10% and 90% points. Its count includes its share of the bonds, so a formally empty shell has one too.", "Energies are from the Fermi level, and states are counted down to −12 eV, or −17 for Sc 3d, Nb 4d and Si 3p. A shell may have gaps between its marks, so its centre is a mean and needn't be a level. Weight in a distant band can pull a mark far out, and the centre too.", "Densities of states are of both spins, and are converged to about 5%, except beside narrow peaks and in dips. Those at the Fermi level are averaged over about 0.1 eV, so beside a steep edge they take in its tail.", "The rest of the states lies in shells that aren't named, such as most elements' outer s, or in no orbital, as between the atoms. Most metals' empty p shells aren't projected on, so their neighbours' counts and shares take in part of that weight.", "The d shell of Sc is wide enough to take in part of the neighbours' states, so its weight in the filled states and at the Fermi level can be too high."], "structure": {"cell": {"a": 9.791, "c": 3.183}, "sites": [["Sc", "4g", 0.1724, 0.6724, 0], ["Nb", "2a", 0, 0, 0], ["Ru", "2c", 0, 0.5, 0.5], ["Ru", "8j", 0.0694, 0.2069, 0.5], ["Si", "4g", 0.3728, 0.8728, 0]], "relaxed_in": "r²SCAN", "starting_structure": "a calculated one from the Alexandria database"}, "values": {"filled_shells": {"Sc 3d": {"electrons_per_atom": 1.7, "centre_eV": -1.98, "lower_mark_eV": -4.8, "upper_mark_eV": -0.4}, "Nb 4d": {"electrons_per_atom": 4.0, "centre_eV": -2.76, "lower_mark_eV": -4.5, "upper_mark_eV": -0.9}, "Ru 4d": {"electrons_per_atom": 7.5, "centre_eV": -2.46, "lower_mark_eV": -4.8, "upper_mark_eV": -0.7}, "Si 3p": {"electrons_per_atom": 2.7, "centre_eV": -4.26, "lower_mark_eV": -5.9, "upper_mark_eV": -1.4}}, "states_at_the_fermi_level_per_eV_per_atom": 0.39, "mean_states_per_eV_per_atom_in_ranges_from_the_fermi_level": {"−1.5 to 0 eV": 0.98, "−0.3 to 0 eV": 0.65, "0 to 0.3 eV": 0.23, "0 to 1.5 eV": 0.36}, "shares_at_the_fermi_level_percent": {"Ru 4d": 50, "Sc 3d": 14, "Si 3p": 10, "Nb 4d": 6, "the rest": 19}, "states_at_the_fermi_level_per_eV_per_atom_of_its_element": {"Sc 3d": 0.28, "Nb 4d": 0.24, "Ru 4d": 0.4, "Si 3p": 0.2}}, "ground_state": {"method": "r²SCAN", "program": "our DFT code", "energy_above_hull_meV_per_atom": 0, "magnetic_order": "none"}, "notes_on_the_results": {"notes": ["Within 1.5 eV of the Fermi level the density of states, per eV and atom and averaged over about 0.1 eV, is highest (1.34) at −1.40 eV. Within 1.5 eV of the Fermi level it is lowest (0.067) at +0.50 eV."]}, "run_times": {"this_property": ["Our DFT code, r²SCAN single point with density of states (20 atoms, 176 k-points, 1,029-point k-mesh for the density of states): 45 s on 16 vCPUs (AMD EPYC)."]}}